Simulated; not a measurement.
{"subject": "Diffusion of Ge in place of Ni, with one Ni vacancy, along the (110) twin boundary of NiSi (MnP type)", "series": ["Vacancies, alone or with a guest, diffusing along the (110) twin boundary of NiSi (MnP type), in which the moving element changes", "Diffusion of Ge in place of Ni, with one Ni vacancy, along grain boundaries of NiSi (MnP type), in which the boundary changes"], "method": "Plane-wave PAW r²SCAN, at a cutoff of 480 eV, with no spin–orbit coupling, zero-point energy, tunnelling or entropy. The periodic cell has 144 sites and one defect, 8.3 Å from its images. Its size is fixed, as are the atoms at its second boundary, 12.5 Å away. The perfect crystal's cell has 96 sites, and meshes that are about as dense. A learned potential proposed the defect's forms and the hops between them, some of several atoms at once, within about 4.5 Å of the boundary. An optimiser of ours then relaxed on r²SCAN's forces the forms that might be lowest, and the forms and saddles of the lowest routes, aiming at 0.03 eV/Å, on 6 k-points and with a Gaussian smearing of 0.25 eV. Those runs had no spin. It passed by those of the host's hops that the potential, corrected by the case's DFT results, put about 0.3 eV or more under their route's top. Hops in which atoms pass from site to site in a ring round the cell, or that take an antisite about half its width from the rest of the defect, were left out. Each relaxed hop was traced from end to end, in steps that move no atom by more than about 1 Å, so a short one may have no points but its ends and its top. No frequencies were calculated. Each energy is a single point on 36 k-points, with a search for lower electronic states, extrapolated from a smearing of 0.15 eV. There the program solves a few k-points and interpolates to the rest, and the search's trials take a coarser mesh. The other methods are such single points on r²SCAN's deciding structures, on 36 k-points, scaled to their own volume of NiSi: PBEsol (360 eV, lengths × 0.9978) and RPBE (360 eV, lengths × 1.0162). Lengths, charges and moments are r²SCAN's. A route is a chain of hops that carries Ge on without end, at least partly along the named direction, and its migration barrier is its highest point over that defect's lowest form. A guest and its vacancy or extra atom travel together, within about half the cell's width, so routes on which they part are left out. Of the host's atoms only Ni was sent from site to site, so forms and routes with antisites weren't sought, though any that turned up count. They could raise or lower the barrier. Each migration barrier counts from the lowest state in its own cell, so where the boundary binds the mover it can have a higher one than the crystal and still carry more.", "known_errors": "In random cases without a gap, a second search, twice as hard and on another potential, changed the easiest direction's value by 0.03 eV on average (2% of the mean value), and by over 0.1 eV in 4 of 32, and the other direction's by 0.02 eV on average (1% of the mean value), and by over 0.1 eV in 3 of 32. In tests, mostly of metals' grain boundaries, a new search in a cell of about twice the area changed the easiest direction's value by 0.15 eV on average (8% of the mean value), and by over 0.1 eV in 7 of 12, and the other direction's by 0.13 eV on average (6% of the mean value), and by over 0.1 eV in 3 of 11. One ordered boundary or interface at 0 K isn't a real one, which is more disordered and has many routes. ", "lab_check": "Too few measurements could be compared to pass or fail our migration barriers in conducting compounds. The mean error of r²SCAN was 1.56 eV for 3 loosely measured activation energies of guests in films of TiN (205% of their size, with all of ours too high). Such measurements disagree widely, and a film may have open gaps between its grains.", "clean_boundary": {"method": "r²SCAN", "crystal": "MnP type", "disorientation_deg": 66.63, "energy_J_m2": 0.647, "excess_volume_A": -0.05, "work_of_separation_J_m2": 3.24, "roomiest_hole_radius_A": 1.94, "roomiest_hole_radius_in_the_bulk_A": 1.93, "repeat_in_coincidence_cells": 1, "found_by": "A search of 999 trials on interatomic potentials, ranked by the learned PET-MAD, varied the grains' slide, the boundary's number of atoms and its repeat, at the crystal's composition. r²SCAN relaxed the lowest candidates, and this is the lowest of those that ended soundly, or the simplest that ties with it."}, "doubts": ["Some of these results are doubtful; see the notes after them."], "in_the_perfect_crystal": [{"defect": "Ge in place of Ni, with one Ni vacancy", "searched": {"PET-MAD": {"starts": 44, "forms": 37, "paths": 149}, "r²SCAN": {"forms": 6, "paths": 3, "further_tops_looked_at": 10}}, "forms": [{"form": "A", "Ge": {"neighbours_A": {"Ni": [2.34, 2.34, 2.43, 2.5], "Si": [2.55, 2.73, 2.91]}, "next_atom_beyond_those_A": 3.01, "Voronoi_volume_A3": 15.2, "from_the_nearest_Ni_site_A": 1.92, "Bader_charge_e": 0.13}, "antisites": ["Ge on Si, 2.3 Å from the empty site", "Si on Ni, 4.2 Å from the empty site"], "element_of_the_empty_site": "Ni", "emptiest_Ni_site_before_it_was_emptied": {"neighbours_A": {"Si": [2.26, 2.31, 2.31, 2.36, 2.39, 2.39], "Ni": [2.64, 2.64, 2.69, 2.69]}, "next_atom_beyond_those_A": 3.34, "Voronoi_volume_A3": 11.5}, "nearest_atom_to_that_site_now_A": 0.05, "Ge_to_that_A": 2.6, "host_atoms_well_off_their_sites": 1, "over_the_lowest_form_eV": {"r²SCAN": 0.0}}, {"form": "B", "Ge": {"neighbours_A": {"Si": [2.44, 2.46, 2.46, 2.53, 2.56, 2.59], "Ni": [2.58, 2.59, 2.65]}, "next_atom_beyond_those_A": 3.35, "Voronoi_volume_A3": 13.7, "from_the_nearest_Ni_site_A": 0.03, "Bader_charge_e": -0.23}, "emptiest_Ni_site_before_it_was_emptied": {"neighbours_A": {"Si": [2.26, 2.31, 2.31, 2.36, 2.39, 2.39], "Ni": [2.64, 2.64, 2.69, 2.69]}, "next_atom_beyond_those_A": 3.34, "Voronoi_volume_A3": 11.5}, "nearest_atom_to_that_site_now_A": 2.14, "Ge_to_that_A": 2.72, "over_the_lowest_form_eV": {"r²SCAN": 0.37}}, {"form": "C", "Ge": {"neighbours_A": {"Ni": [2.28, 2.56, 2.7], "Si": [2.34, 2.49, 2.58, 2.66, 2.67, 2.7]}, "next_atom_beyond_those_A": 3.22, "Voronoi_volume_A3": 14.3, "from_the_nearest_Ni_site_A": 0.25, "Bader_charge_e": -0.16}, "emptiest_Ni_site_before_it_was_emptied": {"neighbours_A": {"Si": [2.26, 2.31, 2.31, 2.36, 2.39, 2.39], "Ni": [2.64, 2.64, 2.69, 2.69]}, "next_atom_beyond_those_A": 3.34, "Voronoi_volume_A3": 11.5}, "nearest_atom_to_that_site_now_A": 2.08, "Ge_to_that_A": 2.56, "host_atoms_well_off_their_sites": 2, "over_the_lowest_form_eV": {"r²SCAN": 1.38}}], "main_hops": [{"hop": 1, "between_forms": ["B", "B"], "atoms_that_move_A": [["Ge", 2.75]], "Ge_at_the_top": {"neighbours_A": {"Si": [2.27, 2.27]}, "next_atom_beyond_those_A": 2.62, "Voronoi_volume_A3": 15.2, "Bader_charge_e": -0.42}, "top_over_its_two_ends_eV": {"r²SCAN": [1.02, 1.02]}, "top_over_the_lowest_form_eV": {"r²SCAN": 1.39}}, {"hop": 2, "between_forms": ["B", "C"], "atoms_that_move_A": [["Ni", 2.36]], "Ni_at_the_top": {"neighbours_A": {"Si": [2.11, 2.22, 2.26, 2.72, 2.78], "Ge": [2.3], "Ni": [2.64, 2.72]}, "next_atom_beyond_those_A": 3.25, "Voronoi_volume_A3": 13.2, "Bader_charge_e": -0.57}, "top_over_its_two_ends_eV": {"r²SCAN": [1.97, 0.96]}, "top_over_the_lowest_form_eV": {"r²SCAN": 2.34}}], "lowest_route_in_any_direction": {"hops_in_a_repeat": 10, "repeat_A": 3.35, "highest_hop": 2, "migration_barrier_eV": {"r²SCAN": 2.34, "PBEsol": 2.32, "RPBE": 2.09}}}], "at_the_boundary": [{"defect": "Ge in place of Ni, with one Ni vacancy", "searched": {"PET-MAD": {"starts": 148, "forms": 180, "paths": 1090}, "r²SCAN": {"forms": 30, "paths": 23, "further_tops_looked_at": 68}}, "forms": [{"form": "A", "Ge": {"height_A": 2.12, "neighbours_A": {"Ni": [2.37, 2.41, 2.43, 2.49], "Si": [2.65, 2.76, 2.8]}, "next_atom_beyond_those_A": 3.06, "Voronoi_volume_A3": 15.6, "from_the_nearest_Ni_site_A": 2.01, "Bader_charge_e": 0.16}, "antisites": ["Ge on Si, 2.3 Å from the empty site", "Si on Ni, 4.1 Å from the empty site"], "element_of_the_empty_site": "Ni", "emptiest_Ni_site_before_it_was_emptied": {"height_A": 1.3, "neighbours_A": {"Si": [2.31, 2.31, 2.33, 2.34, 2.43, 2.64], "Ni": [2.6, 2.65, 2.67, 2.76, 2.77]}, "next_atom_beyond_those_A": 3.21, "Voronoi_volume_A3": 11.8}, "nearest_atom_to_that_site_now_A": 0.14, "Ge_to_that_A": 2.52, "host_atoms_well_off_their_sites": 1, "over_the_lowest_form_eV": {"r²SCAN": 0.0}}, {"form": "B", "Ge": {"height_A": 0.79, "neighbours_A": {"Ni": [2.31, 2.35, 2.4, 2.52], "Si": [2.58, 2.74]}, "next_atom_beyond_those_A": 2.99, "Voronoi_volume_A3": 14.9, "from_the_nearest_Ni_site_A": 1.5, "Bader_charge_e": 0.19}, "antisites": ["Si on Ni, 4.0 Å from the empty site"], "atoms_between_sites": ["Ge"], "element_of_the_empty_site": "Ni", "emptiest_Ni_site_before_it_was_emptied": {"height_A": 1.33, "neighbours_A": {"Si": [2.28, 2.29, 2.33, 2.35, 2.4, 2.64], "Ni": [2.62, 2.65, 2.66, 2.66, 2.7]}, "next_atom_beyond_those_A": 3.34, "Voronoi_volume_A3": 11.4}, "nearest_atom_to_that_site_now_A": 0.46, "Ge_to_that_A": 2.93, "host_atoms_well_off_their_sites": 1, "over_the_lowest_form_eV": {"r²SCAN": 0.0}}, {"form": "C", "Ge": {"height_A": 1.27, "neighbours_A": {"Si": [2.41, 2.48, 2.55, 2.57, 2.67, 2.77], "Ni": [2.57, 2.57, 2.59, 2.64, 2.78]}, "next_atom_beyond_those_A": 3.3, "Voronoi_volume_A3": 13.1, "from_the_nearest_Ni_site_A": 0.08, "Bader_charge_e": -0.08}, "emptiest_Ni_site_before_it_was_emptied": {"height_A": 2.86, "neighbours_A": {"Si": [2.28, 2.28, 2.33, 2.35, 2.37, 2.44], "Ni": [2.62, 2.67, 2.67, 2.7]}, "next_atom_beyond_those_A": 3.27, "Voronoi_volume_A3": 11.5}, "nearest_atom_to_that_site_now_A": 1.99, "Ge_to_that_A": 3.94, "over_the_lowest_form_eV": {"r²SCAN": 0.57}}, {"form": "D", "Ge": {"height_A": 0.04, "neighbours_A": {"Si": [2.46, 2.47, 2.5, 2.5, 2.7, 2.83], "Ni": [2.51, 2.62, 2.65, 2.67]}, "next_atom_beyond_those_A": 3.24, "Voronoi_volume_A3": 13.4, "from_the_nearest_Ni_site_A": 0.07, "Bader_charge_e": -0.2}, "emptiest_Ni_site_before_it_was_emptied": {"height_A": 1.33, "neighbours_A": {"Si": [2.28, 2.29, 2.33, 2.35, 2.4, 2.64], "Ni": [2.62, 2.65, 2.66, 2.66, 2.7]}, "next_atom_beyond_those_A": 3.34, "Voronoi_volume_A3": 11.4}, "nearest_atom_to_that_site_now_A": 1.91, "Ge_to_that_A": 3.84, "over_the_lowest_form_eV": {"r²SCAN": 0.69}}, {"form": "E", "Ge": {"height_A": 0.81, "neighbours_A": {"Ni": [2.39, 2.59, 2.71, 2.87], "Si": [2.41, 2.41, 2.59, 2.75]}, "next_atom_beyond_those_A": 3.06, "Voronoi_volume_A3": 14.7, "from_the_nearest_Ni_site_A": 0.89}, "emptiest_Ni_site_before_it_was_emptied": {"height_A": 0.01, "neighbours_A": {"Si": [2.28, 2.29, 2.3, 2.33, 2.35, 2.4], "Ni": [2.6, 2.62, 2.66, 2.77]}, "next_atom_beyond_those_A": 3.25, "Voronoi_volume_A3": 11.2}, "nearest_atom_to_that_site_now_A": 2.04, "Ge_to_that_A": 3.02, "host_atoms_well_off_their_sites": 2, "over_the_lowest_form_eV": {"r²SCAN": 0.9}}, {"form": "F", "Ge": {"height_A": 1.07, "neighbours_A": {"Si": [2.41, 2.51, 2.56, 2.62, 2.81, 3.05, 3.08], "Ni": [2.52, 2.52, 2.56, 2.73, 2.94]}, "next_atom_beyond_those_A": 3.62, "Voronoi_volume_A3": 13.8, "from_the_nearest_Ni_site_A": 0.35, "Bader_charge_e": -0.02}, "emptiest_Ni_site_before_it_was_emptied": {"height_A": 1.33, "neighbours_A": {"Si": [2.28, 2.29, 2.33, 2.35, 2.4, 2.64], "Ni": [2.62, 2.65, 2.66, 2.66, 2.7]}, "next_atom_beyond_those_A": 3.34, "Voronoi_volume_A3": 11.4}, "nearest_atom_to_that_site_now_A": 1.96, "Ge_to_that_A": 5.44, "host_atoms_well_off_their_sites": 2, "over_the_lowest_form_eV": {"r²SCAN": 1.67}}], "main_hops": [{"hop": 1, "between_forms": ["E", "D"], "atoms_that_move_A": [["Ge", 3.03], ["Si", 1.23], ["Ni", 1.11], ["Si", 0.87]], "Ge_at_the_top": {"height_A": 0.06, "neighbours_A": {"Si": [2.26, 2.29, 2.36]}, "next_atom_beyond_those_A": 2.67, "Voronoi_volume_A3": 15.7, "Bader_charge_e": -0.53}, "top_over_its_two_ends_eV": {"r²SCAN": [0.86, 1.07]}, "top_over_the_lowest_form_eV": {"r²SCAN": 1.76}}, {"hop": 2, "between_forms": ["one that isn't listed", "one that isn't listed"], "atoms_that_move_A": [["Ni", 2.85]], "Ni_at_the_top": {"height_A": 1.98, "neighbours_A": {"Si": [2.23, 2.25, 2.26, 2.61], "Ge": [2.43], "Ni": [2.51, 2.71]}, "next_atom_beyond_those_A": 2.9, "Voronoi_volume_A3": 13.7, "Bader_charge_e": -0.33}, "top_over_the_lowest_form_eV": {"r²SCAN": 1.97}}, {"hop": 3, "between_forms": ["one that isn't listed", "one that isn't listed"], "atoms_that_move_A": [["Ni", 2.88]], "Ni_at_the_top": {"height_A": 0.56, "neighbours_A": {"Si": [2.21, 2.23, 2.35, 2.56, 2.63, 2.75], "Ni": [2.4]}, "next_atom_beyond_those_A": 2.93, "Voronoi_volume_A3": 13.6, "Bader_charge_e": -0.43}, "top_over_the_lowest_form_eV": {"r²SCAN": 1.98}}, {"hop": 4, "between_forms": ["one that isn't listed", "one that isn't listed"], "atoms_that_move_A": [["Ni", 3.89]], "Ni_at_the_top": {"height_A": 0.79, "neighbours_A": {"Si": [2.15, 2.16, 2.19, 2.25], "Ge": [2.27], "Ni": [2.48, 2.63]}, "next_atom_beyond_those_A": 3.03, "Voronoi_volume_A3": 12.2, "Bader_charge_e": -0.9}, "top_over_the_lowest_form_eV": {"r²SCAN": 2.02}}, {"hop": 5, "between_forms": ["C", "F"], "atoms_that_move_A": [["Ni", 1.98], ["Si", 0.81]], "Ni_at_the_top": {"height_A": 2.49, "neighbours_A": {"Si": [2.18, 2.21, 2.29, 2.34, 2.66], "Ni": [2.55, 2.6]}, "next_atom_beyond_those_A": 2.84, "Voronoi_volume_A3": 12.6, "Bader_charge_e": -0.49}, "top_over_its_two_ends_eV": {"r²SCAN": [1.5, 0.39]}, "top_over_the_lowest_form_eV": {"r²SCAN": 2.06}}], "lowest_route_along_[001]": {"hops_in_a_repeat": 36, "repeat_A": {"[001]": 5.57, "[1-10]": 6.11}, "highest_hop": 5, "migration_barrier_eV": {"r²SCAN": 2.06, "PBEsol": 2.14, "RPBE": 1.88}}, "lowest_route_along_[1-10]": {"hops_in_a_repeat": 36, "repeat_A": {"[001]": 5.57, "[1-10]": 6.11}, "highest_hop": 5, "migration_barrier_eV": {"r²SCAN": 2.06, "PBEsol": 2.14, "RPBE": 1.88}}}], "result": {"in the perfect crystal": {"migration_barrier_eV": {"r²SCAN": 2.34, "PBEsol": 2.32, "RPBE": 2.09}}, "along [001]": {"migration_barrier_eV": {"r²SCAN": 2.06, "PBEsol": 2.14, "RPBE": 1.88}}, "along [1-10]": {"migration_barrier_eV": {"r²SCAN": 2.06, "PBEsol": 2.14, "RPBE": 1.88}}, "segregation_energy_eV_negative_if_bound": {"r²SCAN": -0.9, "PBEsol": -0.89, "RPBE": -0.83}, "easiest_top_over_the_lowest_state_in_the_perfect_crystal_eV": {"r²SCAN": 1.17, "PBEsol": 1.25, "RPBE": 1.04}, "easiest_direction_less_the_perfect_crystal_eV": {"r²SCAN": -0.27, "PBEsol": -0.18, "RPBE": -0.22}, "agreement": "The methods agree on the sign. In r²SCAN, PBEsol and RPBE the migration barrier is lower along the boundary. They span 0.09 eV, or 33% of the largest.", "with_the_segregation_energy_counted": {"about": "That difference plus the segregation energy is the change in the activation energy of the flux that this defect carries, while it's dilute and in equilibrium with the perfect crystal. A strongly bound one soon fills its sites, and then gains less. Another defect may carry more.", "easiest_direction_less_the_perfect_crystal_eV": {"r²SCAN": -1.17, "PBEsol": -1.07, "RPBE": -1.05}, "agreement": "The methods agree on the sign. In r²SCAN, PBEsol and RPBE that flux has a lower activation energy along the boundary. They span 0.12 eV, or 10% of the largest."}, "log10_rates": {"about": "The common logarithm of (kT/h) exp(−E/kT), per second, with that migration barrier as E. The prefactor is assumed, and entropies and correlation are left out, so it may be off by a few powers of ten. It's for a defect that is already there.", "at_100_C": {"easiest direction": {"r²SCAN": -14.9, "PBEsol": -16.0, "RPBE": -12.5, "spread": 3.5}, "perfect crystal": {"r²SCAN": -18.7, "PBEsol": -18.4, "RPBE": -15.3, "spread": 3.4}}, "at_400_C": {"easiest direction": {"r²SCAN": -2.3, "PBEsol": -2.9, "RPBE": -0.9, "spread": 2.0}, "perfect crystal": {"r²SCAN": -4.4, "PBEsol": -4.2, "RPBE": -2.5, "spread": 1.9}}}}, "structures": {"of": "Ge in place of Ni, with one Ni vacancy, at the boundary, relaxed in r²SCAN", "cell_A": [[5.5689, 6.1081, 0.0], [-5.5689, 6.1081, 0.0], [0.0, 0.0, 25.0817]], "boundary_at_z_A": 12.54, "symbols": "Si Si Si Si Si Si Si Si Si Si Si Si Ni Ni Ni Ni Ni Ni Ni Ni Ni Ni Ni Ni Si Si Si Si Si Si Si Si Si Si Si Si Si Si Si Si Si Si Si Si Si Si Si Si Si Si Si Si Si Si Si Si Si Si Si Si Si Si Si Si Si Si Si Si Si Si Si Si Si Si Si Si Si Si Si Si Si Si Si Si Ni Ni Ni Ni Ni Ni Ni Ni Ni Ni Ni Ni Ni Ni Ni Ni Ni Ni Ni Ni Ni Ni Ni Ni Ni Ni Ni Ni Ni Ni Ni Ni Ni Ni Ni Ni Ni Ni Ni Ni Ni Ni Ni Ni Ni Ni Ni Ni Ni Ni Ni Ni Ni Ni Ni Ni Ni Ni Ge", "lowest_form_A": [[4.61, 3.31, 0.41], [3.81, 0.9, 0.97], [0.95, 5.47, 1.93], [3.74, 2.42, 23.15], [1.02, 3.96, 24.11], [1.82, 0.26, 24.67], [4.61, 9.42, 0.41], [3.81, 7.01, 0.97], [0.95, 11.58, 1.93], [3.74, 8.52, 23.15], [1.02, 10.06, 24.11], [1.82, 6.37, 24.67], [5.26, 5.53, 0.01], [3.11, 4.83, 1.3], [0.39, 1.62, 1.34], [3.17, 4.68, 23.75], [0.33, 1.78, 23.78], [2.47, 2.48, 25.08], [5.26, 11.64, 0.01], [3.11, 10.94, 1.3], [0.39, 7.73, 1.34], [3.17, 10.78, 23.75], [0.33, 7.89, 23.78], [2.47, 8.59, 25.08], [1.89, 3.08, 2.24], [4.67, 1.53, 3.27], [3.71, 5.16, 3.64], [0.94, 3.66, 4.66], [1.86, 1.22, 5.09], [4.63, 5.8, 6.08], [3.68, 3.34, 6.45], [0.92, 1.76, 7.43], [1.87, 5.46, 7.93], [4.61, 3.92, 8.77], [3.65, 1.44, 9.35], [0.94, 6.05, 10.29], [1.84, 3.64, 10.59], [4.2, 1.94, 11.64], [3.72, 6.03, 12.3], [0.97, 2.9, 12.95], [1.74, 5.25, 13.55], [4.64, 0.7, 14.47], [3.71, 3.09, 14.77], [0.9, 4.6, 15.83], [1.87, 0.98, 16.17], [4.63, 2.48, 17.2], [3.72, 4.9, 17.65], [0.94, 0.34, 18.63], [1.87, 2.77, 19.01], [4.64, 4.3, 20.0], [3.73, 0.63, 20.43], [0.94, 2.12, 21.45], [1.88, 4.6, 21.81], [4.67, 0.03, 22.85], [1.89, 9.19, 2.24], [4.67, 7.63, 3.27], [3.72, 11.27, 3.63], [0.94, 9.75, 4.64], [1.85, 7.33, 5.1], [4.66, 11.88, 6.09], [3.7, 9.45, 6.45], [0.89, 7.92, 7.48], [1.84, 11.58, 7.86], [4.61, 10.09, 8.85], [3.68, 7.59, 9.25], [-0.43, 10.34, 11.25], [1.87, 9.75, 10.6], [4.58, 8.27, 11.52], [3.74, 11.87, 12.08], [0.95, 8.9, 12.96], [1.81, 11.4, 13.53], [4.61, 6.79, 14.55], [3.68, 9.18, 14.79], [0.93, 10.74, 15.81], [1.84, 7.09, 16.21], [4.63, 8.58, 17.2], [3.72, 11.01, 17.64], [0.92, 6.44, 18.63], [1.86, 8.88, 19.01], [4.64, 10.41, 20.0], [3.73, 6.73, 20.43], [0.94, 8.23, 21.45], [1.88, 10.7, 21.81], [4.67, 6.14, 22.84], [5.22, 3.76, 2.73], [2.46, 0.78, 2.87], [0.34, 5.91, 4.16], [3.12, 2.93, 4.2], [5.23, 1.94, 5.54], [2.44, 5.08, 5.59], [0.35, 4.05, 6.97], [3.13, 1.07, 7.0], [5.24, 0.1, 8.36], [2.44, 3.17, 8.4], [0.29, 2.3, 9.59], [3.22, 5.34, 9.9], [5.84, 2.24, 9.76], [3.13, 3.74, 12.49], [0.3, 0.67, 12.67], [2.52, 1.37, 13.76], [5.2, 4.55, 13.83], [0.36, 2.38, 15.27], [3.1, 5.36, 15.44], [5.22, 0.22, 16.72], [2.45, 3.19, 16.73], [0.34, 4.17, 18.08], [3.13, 1.06, 18.13], [5.24, 2.05, 19.51], [2.44, 5.04, 19.56], [0.35, 6.01, 20.89], [3.13, 2.88, 20.92], [5.24, 3.85, 22.22], [2.44, 0.71, 22.35], [5.23, 9.86, 2.73], [2.46, 6.9, 2.86], [0.34, 12.02, 4.17], [3.13, 9.04, 4.19], [5.23, 8.06, 5.52], [2.45, 11.18, 5.56], [0.34, 10.18, 6.9], [3.1, 7.18, 7.02], [5.23, 6.17, 8.36], [2.42, 9.33, 8.37], [3.13, 11.44, 9.77], [2.4, 7.56, 11.2], [5.27, 10.41, 11.23], [3.09, 9.73, 12.54], [0.32, 6.72, 12.51], [2.44, 7.42, 13.89], [5.17, 10.66, 13.88], [0.36, 8.52, 15.29], [3.14, 11.48, 15.41], [5.23, 6.33, 16.73], [2.45, 9.31, 16.75], [0.35, 10.28, 18.08], [3.12, 7.16, 18.14], [5.24, 8.16, 19.5], [2.45, 11.15, 19.55], [0.35, 12.12, 20.88], [3.13, 8.99, 20.92], [5.24, 9.96, 22.22], [2.44, 6.82, 22.35], [1.05, 0.16, 10.42]], "top_of_the_easiest_route_A": [[4.61, 3.31, 0.41], [3.81, 0.9, 0.97], [0.95, 5.47, 1.93], [3.74, 2.42, 23.15], [1.02, 3.96, 24.11], [1.82, 0.26, 24.67], [4.61, 9.42, 0.41], [3.81, 7.01, 0.97], [0.95, 11.58, 1.93], [3.74, 8.52, 23.15], [1.02, 10.06, 24.11], [1.82, 6.37, 24.67], [5.26, 5.53, 0.01], [3.11, 4.83, 1.3], [0.39, 1.62, 1.34], [3.17, 4.68, 23.75], [0.33, 1.78, 23.78], [2.47, 2.48, 25.08], [5.26, 11.64, 0.01], [3.11, 10.94, 1.3], [0.39, 7.73, 1.34], [3.17, 10.78, 23.75], [0.33, 7.89, 23.78], [2.47, 8.59, 25.08], [1.9, 3.07, 2.24], [4.68, 1.52, 3.28], [3.74, 5.15, 3.63], [0.96, 3.64, 4.64], [1.88, 1.2, 5.09], [4.69, 5.73, 6.08], [3.69, 3.34, 6.47], [0.94, 1.79, 7.48], [1.9, 5.46, 7.85], [4.65, 3.93, 9.01], [3.86, 1.5, 9.18], [0.58, 5.74, 10.45], [1.76, 3.61, 10.61], [5.29, 2.2, 10.97], [3.71, 5.77, 12.12], [0.8, 2.9, 13.04], [1.8, 5.32, 13.55], [4.57, 0.78, 14.43], [3.65, 3.16, 14.79], [0.94, 4.71, 15.85], [1.82, 1.03, 16.25], [4.6, 2.53, 17.22], [3.7, 4.96, 17.65], [0.91, 0.37, 18.64], [1.84, 2.81, 19.03], [4.62, 4.33, 20.0], [3.72, 0.65, 20.45], [0.93, 2.14, 21.46], [1.86, 4.61, 21.81], [4.67, 0.04, 22.85], [1.9, 9.18, 2.25], [4.68, 7.62, 3.28], [3.72, 11.25, 3.63], [0.94, 9.75, 4.69], [1.84, 7.33, 5.1], [4.67, 11.86, 6.05], [3.74, 9.43, 6.45], [0.91, 7.9, 7.56], [1.92, 11.52, 7.88], [4.7, 9.95, 8.85], [3.77, 7.52, 9.18], [0.96, 12.05, 10.25], [1.89, 9.74, 10.65], [4.05, 8.02, 11.63], [4.05, 11.77, 12.17], [0.88, 9.07, 13.04], [1.74, 11.44, 13.52], [4.67, 6.87, 14.46], [3.68, 9.23, 14.85], [0.88, 10.79, 15.83], [1.84, 7.16, 16.19], [4.58, 8.64, 17.26], [3.7, 11.08, 17.63], [0.91, 6.48, 18.61], [1.84, 8.92, 19.02], [4.62, 10.44, 20.0], [3.72, 6.76, 20.44], [0.93, 8.25, 21.45], [1.87, 10.72, 21.82], [4.66, 6.15, 22.85], [5.24, 3.75, 2.74], [2.47, 0.78, 2.86], [0.35, 5.9, 4.16], [3.14, 2.92, 4.2], [5.23, 1.94, 5.54], [2.47, 5.07, 5.55], [0.38, 4.04, 6.92], [3.15, 1.05, 6.99], [5.28, -0.0, 8.32], [2.45, 3.17, 8.41], [0.3, 2.06, 9.76], [3.04, 5.3, 9.81], [5.28, 4.38, 11.29], [3.01, 3.62, 12.54], [0.33, 0.63, 12.45], [2.35, 1.45, 13.98], [5.13, 4.62, 13.92], [0.32, 2.48, 15.38], [3.13, 5.46, 15.43], [5.21, 0.29, 16.69], [2.42, 3.25, 16.77], [0.33, 4.22, 18.09], [3.11, 1.1, 18.16], [5.22, 2.08, 19.52], [2.43, 5.08, 19.56], [0.34, 6.03, 20.88], [3.12, 2.9, 20.92], [5.23, 3.86, 22.22], [2.43, 0.72, 22.35], [5.23, 9.85, 2.73], [2.46, 6.88, 2.87], [0.36, 12.0, 4.16], [3.13, 9.02, 4.2], [5.27, 8.03, 5.53], [2.47, 11.16, 5.57], [0.33, 10.11, 7.06], [3.16, 7.16, 6.94], [5.28, 6.14, 8.32], [2.51, 9.28, 8.37], [3.25, 11.45, 9.77], [1.74, 7.53, 10.05], [5.12, 10.01, 11.26], [3.05, 9.79, 12.65], [0.39, 6.83, 12.57], [2.51, 7.52, 13.83], [5.18, 10.72, 13.96], [0.3, 8.56, 15.3], [3.08, 11.55, 15.41], [5.21, 6.4, 16.73], [2.41, 9.37, 16.76], [0.33, 10.33, 18.1], [3.1, 7.2, 18.15], [5.22, 8.19, 19.53], [2.43, 11.18, 19.56], [0.33, 12.14, 20.89], [3.12, 9.01, 20.92], [5.23, 9.97, 22.22], [2.43, 6.83, 22.35], [2.58, 1.33, 11.48]]}, "notes_on_the_results": {"doubts": ["For Ge in place of Ni, with one Ni vacancy, at the boundary: its lowest form has an atom on another element's site, and might come apart. Such forms weren't sought systematically, so other cells may have one that was missed. In r²SCAN, at the relaxations' settings, it lies 0.32 eV under the lowest relaxed form with none, from which its barriers would be that much lower. The relaxed hops of its routes don't pass that form, so its barriers assume equilibrium between the forms, and leaving it may take more.", "For Ge in place of Ni, with one Ni vacancy, at the boundary: its route along [001] passes a form with an atom on another element's site, and such routes weren't sought systematically.", "For Ge in place of Ni, with one Ni vacancy, at the boundary: its route along [1-10] passes a form with an atom on another element's site, and such routes weren't sought systematically.", "For Ge in place of Ni, with one Ni vacancy, in the perfect crystal: its lowest form has an atom on another element's site, and might come apart. Such forms weren't sought systematically, so other cells may have one that was missed. In r²SCAN, at the relaxations' settings, it lies 0.34 eV under the lowest relaxed form with none, from which its barriers would be that much lower. Its routes don't pass that form, so its barriers assume equilibrium between the forms, and leaving it may take more."]}, "run_times": ["search for forms and paths on the learned potential PET-MAD (143 atoms): 3,878 s on 16 vCPUs (Intel Xeon).", "r²SCAN relaxations of forms, paths and saddles in the DFT code, 21 runs (143 atoms): 13 to 176 s each on one H100.", "force constants on the learned potential PET-MAD, from which DFT's optimiser starts, 16 runs (143 atoms): 32 to 171 s each on 8 vCPUs (AMD EPYC, Intel Xeon).", "search for forms and paths on the learned potential PET-MAD, 19 runs (95 to 143 atoms): 2 to 2,284 s each on 8 vCPUs (AMD EPYC, Intel Xeon).", "r²SCAN single point, with a search for lower electronic states, in the DFT code, 15 runs (143 atoms): 36 to 63 s each on one H100.", "PBEsol stresses of the perfect crystal, for its lattice, in the DFT code (8 atoms): 54 s on 16 vCPUs (AMD EPYC).", "PBEsol single point, with a search for lower electronic states, in the DFT code, 8 runs (143 atoms): 20 to 28 s each on one H100.", "RPBE stresses of the perfect crystal, for its lattice, in the DFT code (8 atoms): 49 s on 16 vCPUs (AMD EPYC).", "RPBE single point, with a search for lower electronic states, in the DFT code, 8 runs (143 atoms): 19 to 40 s each on one H100.", "r²SCAN single point, with a search for lower electronic states, in the DFT code (144 atoms): 32 s on one H200.", "PBEsol single point, with a search for lower electronic states, in the DFT code (144 atoms): 21 s on one H200.", "RPBE single point, with a search for lower electronic states, in the DFT code (144 atoms): 19 s on one H200.", "r²SCAN relaxations of forms, paths and saddles in the DFT code, 11 runs (95 atoms): 171 to 497 s each on 8 vCPUs (AMD EPYC 9755).", "r²SCAN single point, with a search for lower electronic states, in the DFT code, 6 runs (95 to 96 atoms): 413 to 701 s each on 8 vCPUs (AMD EPYC, AMD EPYC 9755).", "PBEsol single point, with a search for lower electronic states, in the DFT code, 3 runs (95 to 96 atoms): 172 to 256 s each on 8 vCPUs (AMD EPYC, AMD EPYC 9755).", "RPBE single point, with a search for lower electronic states, in the DFT code, 3 runs (95 to 96 atoms): 156 to 258 s each on 8 vCPUs (AMD EPYC, AMD EPYC 9755)."]}